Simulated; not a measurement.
{"material": "TiN(001) on KCl(110) (rock salt structure)", "family": "metal films on oxides and halides", "design": {"metal": "TiN(001)", "substrate": "KCl(110)"}, "interface": "TiN(001) on KCl(110) (rock salt structure)", "metal_structure": "rock salt", "model": "A clean film on a clean face, at 0 K. It is strained to a common cell with at least six of its atoms to a layer, and never to a smaller one or a multiple of that, even where the two lattices match, so it usually meets the face at many different sites. The work of adhesion is the work to part them, or twice the metal's surface energy if that is less. The contact angle follows from it by the Young–Dupré equation.", "method": "r²SCAN+rVV10 with PAW at 450 eV, in the DFT code. The learned potential PET-MAD searched for the face's reconstruction and the film's placing, and DFT relaxed the lowest that it found, with the ceramic's lower half held and the film's outer layers rigid. There is no dipole correction. Each material's crystal and surface energy, and an insulator's band edges, were calculated once beforehand, and aren't among this design's timed runs.", "check_against_measurements": {"summary": "The work of adhesion was compared with published wetting, mostly read at second hand (Harding 1970, Ogino 1973, Li 1992, Gladkikh 2015, and others). Nearly all is of liquid drops, whose works were divided by 0.78, the median ratio of the liquids' measured tensions to the calculated surface energies. On 46 pairs, changes were 0.73 J/m² off, against 0.84 for predicting none, but changes of substrate alone were no better than predicting none, and Fe, Co and Ni on silica came out about 1 J/m² too low. So the least change is supported only for a change of metal. A single contact angle, fitted to all pairs, does better, at 0.60. Pairs that reacted in the laboratory were left out, though some are allowed here, such as Ti on MgO. The angle was not scored, and the height and the barrier are unchecked. Three pairs that were found later, on Y₂O₃ and BaTiO₃, were missed by 0.4 to 0.6 J/m², and leave those figures nearly as they are. Only 16 of the listed crystals were compared, so the rest are unchecked, as are films of Sb, Bi and compounds.", "properties": {"work of adhesion": {"bar": "missed, with an error in a change of 0.73 J/m² where at most 0.45 was allowed, and 73% of signs right where 80% were needed", "least_change_taken_as_resolved": "0.8 J/m²"}}, "failed": {"a work of adhesion's change between two substrates": "an error in a change of 0.68 J/m², against a bar of 0.45 and 0.60 for predicting no change"}}, "warnings": ["The film is perfectly ordered, and none of its elements is let gather at a face. Its contact angle is only formal."], "work_of_adhesion_J_per_m2": 0.37, "work_to_part_J_per_m2": 0.37, "work_to_part_before_sides_relax_J_per_m2": 0.46, "work_to_part_by_PET_MAD_J_per_m2": 0.22, "given_back_as_sides_relax_J_per_m2": {"film": 0.06, "ceramic": 0.04}, "contact_angle_degrees": 142, "metal_surface_energy_J_per_m2": 1.78, "ceramic_surface_energy_mean_of_both_faces_J_per_m2": 0.36, "first_layer_above_highest_ceramic_atom_angstrom": 2.84, "first_layer_to_nearest_ceramic_atom": {"N–K": {"least_angstrom": 3.23, "mean_angstrom": 3.66, "film_atoms": 6, "film_atoms_near_the_least": 4, "near_means_within_angstrom": 0.35}, "N–Cl": {"least_angstrom": 3.2, "mean_angstrom": 3.43, "film_atoms": 6, "film_atoms_near_the_least": 5, "near_means_within_angstrom": 0.35}, "Ti–K": {"least_angstrom": 3.45, "mean_angstrom": 3.79, "film_atoms": 6, "film_atoms_near_the_least": 4, "near_means_within_angstrom": 0.35}, "Ti–Cl": {"least_angstrom": 2.88, "mean_angstrom": 3.59, "film_atoms": 6, "film_atoms_near_the_least": 2, "near_means_within_angstrom": 0.35}}, "in_the_top_angstrom_of_a_cell_of_the_bare_face": "1 Cl and 1 K", "area_angstrom2": 55.0, "film_principal_strains": [0.0435, -0.0162], "angle_as_laid_between_film_shortest_in_plane_bond_and_face_shortest_repeat_degrees": 0.0, "k_mesh": [6, 2, 1], "electron_barrier_with_HSE06_edges_eV": 1.58, "ceramic_HSE06_gap_on_its_mesh_eV": 6.6, "barrier_range_over_the_middle_atoms_eV": 0.33, "barrier_definition": "The bulk's HSE06 conduction edge, lined up on the electrostatic potential at the slab's middle atoms, less the slab's r²SCAN+rVV10 Fermi level. The range is the span of those atoms' line-ups. That span is between single sites of a thin, relaxed slab, and isn't the mean's error. In 173 test designs the innermost atoms alone moved the mean by at most about 0.25 eV.", "bulk_HSE06_and_r2SCAN_edges_seconds_on_16_CPUs": 6, "structure_relaxed_by_PET_MAD": {"cell_angstrom": [[4.409, 0.0, 0.0], [0.0, 12.47, 0.0], [0.0, 0.0, 26.888]], "elements": ["K", "K", "Cl", "Cl", "K", "K", "Cl", "Cl", "K", "K", "Cl", "Cl", "K", "K", "Cl", "Cl", "Ti", "Ti", "Ti", "Ti", "Ti", "Ti", "N", "N", "N", "N", "N", "N", "Ti", "Ti", "Ti", "Ti", "Ti", "Ti", "N", "N", "N", "N", "N", "N", "Ti", "Ti", "Ti", "Ti", "Ti", "Ti", "N", "N", "N", "N", "N", "N", "Ti", "Ti", "Ti", "Ti", "Ti", "Ti", "N", "N", "N", "N", "N", "N"], "positions_angstrom": [[2.203, 3.114, 5.544], [2.203, 9.35, 5.544], [2.207, 12.466, 5.5], [2.207, 6.231, 5.5], [0.0, 0.0, 7.645], [0.0, 6.235, 7.645], [0.0, 3.118, 7.645], [0.0, 9.353, 7.645], [2.419, 3.136, 9.923], [2.039, 9.372, 9.934], [2.213, 0.016, 9.924], [2.226, 6.255, 9.923], [0.016, 0.031, 12.015], [0.034, 6.264, 12.012], [4.971, 3.152, 12.26], [3.977, 9.383, 12.247], [1.241, 7.347, 15.21], [3.407, 5.246, 15.214], [1.243, 11.484, 15.212], [3.462, 9.414, 15.08], [1.185, 15.65, 15.087], [3.409, 13.585, 15.214], [1.208, 5.274, 15.0], [3.39, 15.652, 15.042], [1.258, 9.416, 15.034], [3.44, 7.321, 15.001], [1.211, 13.558, 15.001], [3.441, 11.511, 14.998], [3.436, 7.356, 17.172], [1.21, 5.242, 17.174], [3.437, 11.476, 17.172], [1.239, 9.416, 17.178], [3.409, 15.651, 17.181], [1.212, 13.591, 17.174], [1.232, 7.333, 17.17], [3.418, 5.263, 17.172], [1.234, 11.498, 17.171], [3.444, 9.416, 17.132], [1.207, 15.651, 17.136], [3.419, 13.568, 17.171], [1.227, 7.339, 19.275], [3.431, 5.261, 19.275], [1.227, 11.496, 19.275], [3.431, 9.417, 19.275], [1.227, 15.652, 19.275], [3.431, 13.574, 19.275], [1.227, 5.261, 19.275], [3.431, 15.653, 19.275], [1.227, 9.417, 19.275], [3.431, 7.339, 19.275], [1.227, 13.574, 19.275], [3.431, 11.496, 19.275], [3.431, 7.339, 21.388], [1.227, 5.261, 21.388], [3.431, 11.496, 21.388], [1.227, 9.417, 21.388], [3.431, 15.652, 21.388], [1.227, 13.574, 21.388], [1.227, 7.339, 21.388], [3.431, 5.261, 21.388], [1.227, 11.496, 21.388], [3.431, 9.417, 21.388], [1.227, 15.652, 21.388], [3.431, 13.574, 21.388]]}, "structure_relaxed_by_DFT": {"cell_angstrom": [[4.409, 0.0, 0.0], [0.0, 12.47, 0.0], [0.0, 0.0, 26.888]], "elements": ["K", "K", "Cl", "Cl", "K", "K", "Cl", "Cl", "K", "K", "Cl", "Cl", "K", "K", "Cl", "Cl", "Ti", "Ti", "Ti", "Ti", "Ti", "Ti", "N", "N", "N", "N", "N", "N", "Ti", "Ti", "Ti", "Ti", "Ti", "Ti", "N", "N", "N", "N", "N", "N", "Ti", "Ti", "Ti", "Ti", "Ti", "Ti", "N", "N", "N", "N", "N", "N", "Ti", "Ti", "Ti", "Ti", "Ti", "Ti", "N", "N", "N", "N", "N", "N"], "positions_angstrom": [[2.203, 3.114, 5.544], [2.203, 9.35, 5.544], [2.207, 12.466, 5.5], [2.207, 6.231, 5.5], [0.0, 0.0, 7.645], [0.0, 6.235, 7.645], [0.0, 3.118, 7.645], [0.0, 9.353, 7.645], [2.501, 3.133, 10.039], [1.999, 9.368, 10.0], [2.237, 0.009, 9.942], [2.249, 6.256, 9.943], [0.051, 0.009, 12.08], [0.072, 6.276, 12.08], [4.845, 3.146, 12.206], [4.001, 9.383, 12.242], [1.239, 7.35, 15.183], [3.402, 5.242, 15.186], [1.24, 11.481, 15.184], [3.459, 9.414, 15.072], [1.179, 15.649, 15.086], [3.403, 13.589, 15.185], [1.202, 5.271, 14.984], [3.386, 15.65, 15.059], [1.252, 9.415, 15.05], [3.436, 7.32, 14.989], [1.204, 13.559, 14.988], [3.438, 11.51, 14.984], [3.431, 7.357, 17.147], [1.214, 5.241, 17.148], [3.432, 11.474, 17.146], [1.234, 9.416, 17.164], [3.41, 15.651, 17.169], [1.214, 13.59, 17.149], [1.227, 7.333, 17.147], [3.418, 5.264, 17.148], [1.227, 11.498, 17.147], [3.438, 9.416, 17.124], [1.206, 15.651, 17.127], [3.419, 13.567, 17.148], [1.22, 7.337, 19.258], [3.425, 5.259, 19.258], [1.22, 11.494, 19.258], [3.425, 9.416, 19.258], [1.22, 15.651, 19.258], [3.425, 13.572, 19.258], [1.22, 5.259, 19.258], [3.425, 15.651, 19.258], [1.22, 9.416, 19.258], [3.425, 7.337, 19.258], [1.22, 13.572, 19.258], [3.425, 11.494, 19.258], [3.425, 7.337, 21.37], [1.22, 5.259, 21.37], [3.425, 11.494, 21.37], [1.22, 9.416, 21.37], [3.425, 15.651, 21.37], [1.22, 13.572, 21.37], [1.22, 7.337, 21.37], [3.425, 5.259, 21.37], [1.22, 11.494, 21.37], [3.425, 9.416, 21.37], [1.22, 15.651, 21.37], [3.425, 13.572, 21.37]]}, "run_times": ["search of a film's placings with PET-MAD (64 atoms): 35 s on 16 vCPUs (AMD EPYC).", "r²SCAN+rVV10 relaxation of a slab, 5 runs (16 to 64 atoms): 13 to 67 s each on 16 vCPUs (AMD EPYC).", "r²SCAN+rVV10 levels of a slab (64 atoms): 81 s on 16 vCPUs (Intel Xeon)."]}